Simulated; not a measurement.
{"step": "CH3C(C)CHC(CH2)CH3* → CH3C(C)CHC(CH)CH3* + H*", "face": "Ru(0001)", "about": "Part of a network of reactions for the thermal atomic layer deposition of Ru on itself. The slab was cut from the crystal at rev-vdW-DF2's lattice (a = 2.711, c = 4.276 Å), and is 6.4 Å thick, with its lowest 50% of atoms held. In rev-vdW-DF2's tests of this slab with Cl, CO and an adatom, a finer k-mesh than the energies' moved an energy of adsorption by up to 0.01 eV (0.5%), a wider cell (where the site was the same) by 0.01 eV (0.6%), and more held layers by 0.07 eV (3.3%), where the percentages are of those energies' mean size.", "method": "Plane-wave PAW DFT in our DFT code. rev-vdW-DF2 made the structures and vibrations, from starts that learned potentials proposed, and r²SCAN+rVV10, optB88-vdW and RPBE are single points on those structures. optB88-vdW is close kin to rev-vdW-DF2, so their agreement shows little, and RPBE has no dispersion, so it binds large fragments too weakly. A star marks what is adsorbed. Each fragment is alone in its cell on a clean face, where a film that grows is crowded and rough. Energies are electronic, with no zero-point energy unless they say so. The slab is Ru64, with its lowest 32 atoms held, in a cell of 1.02 nm² by 25 Å, with a dipole correction. Its k-mesh is 2×2 shifted for structures and 3×3 shifted for energies, which are extrapolated from a Gaussian smearing of 0.2 eV. Each energy had a search for lower electronic states. rev-vdW-DF2's also tested for a magnet, and the other methods have spin only where it found one. Wavenumbers are with the slab held still, so by the reduced mass the stretch of a bond to one of its atoms is too low, by up to about half where that atom is much the lighter. Reactants and products are each at their lowest found, and apart, from runs that aren't among those timed here. Atoms count as bonded within 1.22 times the sum of their covalent radii plus 0.1 Å, and hollows of different stacking aren't told apart.", "search": "The learned potential PET-MAD began 18 scans and 40 guesses with the bonds half made, and refined the lowest, which it also tried at 24 other places. Another learned potential climbed from 32 copies of the lowest tops. DFT tried 3 of the lowest paths, and a lower one may exist. Moves between sites and conformers are taken to be faster than the step. One calculator jumped between all these structures, which is the likely cause of any warning on its trajectory's energy.", "known_errors": ["Against 15 barriers of small molecules on Ru, Rh, Ir and NiAl, derived from measurements (three are those of functionals that match molecular beams, one of them RPBE), the mean absolute error was 0.41 eV (46% of the mean size) in rev-vdW-DF2, 0.50 (55%) in r²SCAN+rVV10, 0.35 (39%) in optB88-vdW and 0.16 (18%) in RPBE. On average rev-vdW-DF2 put the 7 from the gas 0.56 eV (77%) too low, the 5 splittings on the surface 0.29 eV (31%) too low and the 3 recombinations 0.28 eV (22%) too high. In rev-vdW-DF2, 29 differences between them of over 0.2 eV (0.87 on average) were 58% off, and 86% had the right sign. So rev-vdW-DF2 missed our pass mark (0.2 eV and 25%, with differences under 50% off and 85% right in sign). RPBE met it. Trends between faces are barely tested. No measured case had a halogen, a precursor or a large ligand, or was on Mo or a silicide.", "A random 162 steps were searched again on PET-MAD alone, about three times as hard and from another seed. In rev-vdW-DF2 its top was over 0.1 eV lower (about 14% of a typical barrier) in 24, and that much higher in 11. Only 10 of the lower ones were converged saddles that lead to the products, and those were at most 0.5 eV lower.", "As a test of the program alone, VASP made r²SCAN+rVV10 single points on the same structures for 1099 steps of smaller fragments without spin. Its barriers differed from our DFT code's by a mean 0.004 eV (0.6% of their mean size), and by at most 0.03."], "outcome": "The top is a saddle that was converged on DFT's forces, with a negative curvature along its mode. DFT relaxations from its two sides gave the structures before and after it. Those could stop at 0.05 eV/Å, so either may be a shelf and no true minimum.", "top_above_the_reactants_eV": {"rev-vdW-DF2": 0.31, "r²SCAN+rVV10": 0.26, "optB88-vdW": 0.4, "RPBE": 0.34, "range": "0.14 eV, 43% of their mean size (0.14 eV without RPBE)"}, "reaction_energy_eV": {"rev-vdW-DF2": -0.51, "r²SCAN+rVV10": -0.6, "optB88-vdW": -0.42, "RPBE": -0.48, "range": "0.18 eV, 36% of their mean size (0.18 eV without RPBE)", "signs": "agree"}, "rates": {"about": "By transition-state theory, at kT/h over the highest in free energy of the top and the two sides, with no tunnelling, diffusion or count of equivalent paths. Where two fragments meet, a constant is per site, and is to be multiplied by both coverages. The adsorbate's atoms vibrate harmonically on a rigid slab, with imaginary modes and those under 50 cm⁻¹ raised to that, which understates the entropy of what is loosely bound.", "°C": [200, 300, 400], "forward": {"rev-vdW-DF2_zero_point_change_to_the_top_eV": -0.12, "rev-vdW-DF2_prefactor_over_the_top_at_300_°C_per_s": "1.0e+13", "log10_rate_constant_per_s": {"rev-vdW-DF2": [10.9, 11.3, 11.6], "r²SCAN+rVV10": [11.5, 11.8, 12.0], "optB88-vdW": [10.0, 10.6, 11.0], "RPBE": [10.6, 11.1, 11.4], "range": [1.5, 1.2, 1.0], "range_without_RPBE": [1.5, 1.2, 1.0]}}, "backward": {"rev-vdW-DF2_zero_point_change_to_the_top_eV": 0.01, "rev-vdW-DF2_prefactor_over_the_top_at_300_°C_per_s": "1.1e+13", "log10_rate_constant_per_s": {"rev-vdW-DF2": [4.2, 5.8, 6.9], "r²SCAN+rVV10": [3.7, 5.4, 6.6], "optB88-vdW": [4.2, 5.8, 6.9], "RPBE": [4.2, 5.8, 6.9], "range": [0.5, 0.4, 0.3], "range_without_RPBE": [0.5, 0.4, 0.3]}}}, "in_rev-vdW-DF2": {"apart": {"CH3C(C)CHC(CH2)CH3*": "C to 3 Ru; C to 1 Ru (×3); C to 2 Ru; H to 1 Ru", "CH3C(C)CHC(CH)CH3*": "C to 3 Ru (×2); C to 1 Ru (×3); H to 1 Ru", "H*": "H to 3 Ru"}, "along_the_path": {"before": {"eV_against_the_top_on_the_structures_mesh": -0.15, "parting_C10–H12_Å": 1.15, "bonded": "C to 3 Ru (×2); C to 1 Ru (×3); H to 1 Ru"}, "top": {"eV_against_the_top_on_the_structures_mesh": 0.0, "parting_C10–H12_Å": 1.48, "bonded": "C to 3 Ru (×2); C to 1 Ru (×3); H to 1 Ru (×2)"}, "after": {"eV_against_the_top_on_the_structures_mesh": -0.66, "parting_C10–H12_Å": 2.79, "bonded": "C to 3 Ru (×2); C to 1 Ru (×3); H to 1 Ru; H to 3 Ru"}}, "at_the_top": {"bonds_to_the_slab_Å": {"C1–Ru(s)": [1.96, 2.03, 2.08], "C2–Ru(s)": [2.21], "C7–Ru(s)": [2.53], "C9–Ru(s)": [2.2], "C10–Ru(s)": [2.09, 2.19, 2.21], "H11–Ru(s)": [2.0], "H12–Ru(s)": [1.67]}, "own_bonds_Å": {"C1–C2": 1.43, "C2–C3": 1.51, "C2–C7": 1.43, "C7–C9": 1.45, "C9–C10": 1.45, "C10–H11": 1.15, "C9–C13": 1.51}, "bader_charge_e": -0.82, "bader_charges_e": {"C1": -0.48, "C2": -0.06, "C3": 0.03, "C7": -0.08, "C9": -0.06, "C10": -0.36, "C13": 0.03}, "work_function_eV": {"clean": 5.3, "with_it": 4.23}, "d_band_centre_of_the_bonded_atoms_when_clean_eV": -1.46, "largest_move_of_a_slab_atom_Å": 0.23, "wavenumbers_cm-1": "803i 96 128 139 170 202 219 248 267 295 361 432 446 463 531 557 568 651 670 852 871 910 940 980 994 1007 1009 1102 1180 1230 1304 1320 1348 1354 1405 1414 1418 1426 1429 1795 2417 2902 2905 2961 2974 2995 3001 3018", "structure_Å": "C1 0.00 0.00 1.30; C2 0.97 -0.50 2.22; C3 0.72 -1.70 3.09; H4 -0.06 -2.35 2.66; H5 0.37 -1.38 4.09; H6 1.64 -2.30 3.23; C7 2.21 0.20 2.33; H8 3.01 -0.34 2.86; C9 2.44 1.63 2.23; C10 1.48 2.48 1.55; H11 1.50 3.56 1.96; H12 0.04 2.25 1.81; C13 3.46 2.23 3.17; H14 3.71 3.26 2.87; H15 4.39 1.65 3.17; H16 3.06 2.25 4.20; Ru(s) -1.34 -0.73 0.07; Ru(s) 0.06 1.71 0.22; Ru(s) 1.53 -0.74 0.09; Ru(s) 2.87 1.67 0.07; Ru(s) 1.47 4.06 0.02"}}, "run_times": ["a search for a fragment's poses with the learned potential PET-MAD (80 atoms): 268 s on 16 vCPUs (AMD EPYC).", "a search for a step's saddles with the learned potential PET-MAD (80 atoms): 450 s on 16 vCPUs (AMD EPYC).", "rev-vdW-DF2 search for a saddle and its ends in our DFT code, with the learned potential PET-MAD choosing the steps (80 atoms): 587 s on 16 vCPUs (AMD EPYC).", "rev-vdW-DF2 relaxation of a slab in our DFT code (64 atoms): 29 s on 16 vCPUs (AMD EPYC).", "rev-vdW-DF2 single point on a slab in our DFT code, with a search for lower electronic states, 3 runs (64 to 80 atoms): 18 to 319 s each on 16 vCPUs (AMD EPYC).", "r²SCAN+rVV10 single point on a slab in our DFT code, with a search for lower electronic states, 2 runs (64 to 80 atoms): 115 to 175 s each on 16 vCPUs (AMD EPYC).", "optB88-vdW single point on a slab in our DFT code, with a search for lower electronic states, 2 runs (64 to 80 atoms): 35 to 47 s each on 16 vCPUs (AMD EPYC).", "RPBE single point on a slab in our DFT code, with a search for lower electronic states, 2 runs (64 to 80 atoms): 31 to 37 s each on 16 vCPUs (AMD EPYC).", "searches for saddles and their ends with a learned potential, and not DFT (80 atoms): 12 s on one shared H100.", "rev-vdW-DF2 force constants of an adsorbate by finite differences in our DFT code, 3 runs (80 atoms): 360 to 604 s each on 16 vCPUs (AMD EPYC)."]}